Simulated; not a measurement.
{"formula": "FeRhGe", "space_group": "P4/nmm", "property": "magnetic moments under pressure", "method": {"name": "r²SCAN, from cells of slightly less and more volume with the shape and atoms relaxed, at 0 K", "program": "dft", "known_error": "In our tests of r²SCAN on three strongly magnetic metals, the net moment's fall with pressure was within 12% of the measured one in two of them, but three times too small in YFe₂, and in 29 crystals whose d ln m/d ln V was 1 or more, another meta-GGA found no magnetic order in half, and typically differed by a factor of two in the rest."}, "notes": ["The remaining notes are on the crystal's structure and ground state.", "r²SCAN puts the magnetic metals Cr, Fe and Co too low in energy beside many of their compounds, so one that has been made can seem unstable, most of all where that element is among its competing phases.", "r²SCAN can give a metal moments that are too large, or that the real one lacks, and can choose the wrong order."], "structure": {"origin_choice": 2, "cell": {"a": 3.557, "c": 6.442}, "sites": [["Fe", "2a", 0.75, 0.25, 0], ["Rh", "2c", 0.25, 0.25, 0.3465], ["Ge", "2c", 0.25, 0.25, 0.7214]], "relaxed_in": "r²SCAN", "starting_structure": "a calculated one from the Alexandria database"}, "values": {"log_moment_slope_with_log_volume": 0.53, "hydrostatic_bulk_modulus_GPa": 187}, "ground_state": {"method": "r²SCAN", "program": "dft", "energy_above_hull_meV_per_atom": 36, "magnetic_order": "antiferromagnetic"}, "notes_on_the_results": {"notes": ["With 2% less and more volume (steps of 0.02 in ln V), and the shape and atoms relaxed, in the same magnetic order, the pressure changes by +3.93 and −3.56 GPa, which is a bulk modulus of 187 GPa. Each 1% of volume changes a by 0.35% and c by 0.30%.", "The integral of the spin density's size, which is 1.08 μB per atom, changes by −1.06% when squeezed and by +1.06% when stretched, so d ln m/d ln V is 0.53."]}, "run_times": {"this_property": ["r²SCAN relaxation in a fixed cell, 5 runs (12 atoms, 588 k-points, spin-polarised): from 12 s (2 steps) to 38 s (4 steps) on 16 vCPUs, summing to 2.0 min."]}}